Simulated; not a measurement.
{"formula": "VW2Al", "space_group": "Ama2", "property": "surface energy and work function", "of": {"face": "(0 1 1)", "terminations": ["half a plane of V, with VWAl at 1.22 Å beneath it as cut", "half a plane of V, with W2Al at 1.22 Å beneath it as cut"]}, "method": {"name": "r²SCAN on a slab", "program": "dft", "known_error": "In our r²SCAN tests, work functions were 0.2 eV too low on average and up to 0.7 (37 faces of 16 crystals), and five elements' mean surface energies within 21% of measurement; compounds' are untested."}, "notes": ["The surface stress is rough: in our test on one face of a metal, it went from 0.8 to 1.9 N/m with the mesh and the thickness.", "The cut leaves half of one plane on each side, and a face that ends in a whole plane can have very different values.", "The cut breaks 24.8 V–W (2.44 to 3.04 Å), 12.4 V–Al (2.69 to 2.76 Å), 12.4 W–Al (2.72 Å), 8.3 W–W (3.00 Å) and 4.1 V–V (3.04 Å) bonds per nm², for the two new faces together.", "The slab's two sides differ, so its energy and stress are their means, and any pair of numbers is in the order of the terminations.", "The slab is bare and stoichiometric. A learned potential (PET-OMat) chose its cut and starting positions, from which r²SCAN relaxed it, with its middle held. A reconstruction may have been missed, and no other thickness was tried.", "The values leave out spin–orbit coupling."], "values": {"mean_surface_energy_J_per_m2": 2.99, "work_function_eV": [4.13, 4.12], "mean_tensile_surface_stress_averaged_over_directions_N_per_m": 2.1, "outer_atoms_move_out_from_slab_middle_A": [{"V": -0.1}, {"V": -0.08}]}, "structure": {"cell": {"a": 4.975, "b": 6.877, "c": 6.906}, "sites": [["V", "4b", 0.25, 0.1275, 0], ["W", "4a", 0, 0, 0.3818], ["W", "4b", 0.25, 0.3757, 0.2517], ["Al", "4b", 0.25, 0.2576, 0.6281]], "relaxed_in": "r²SCAN", "starting_structure": "a calculated one from the Open Quantum Materials Database", "slab": {"atoms": 48, "thickness_A": 14.6, "surface_cell": {"a": 6.96, "b": 6.96, "gamma": 88.8}}}, "ground_state": {"method": "r²SCAN", "program": "dft", "energy_above_hull_meV_per_atom": 12, "magnetic_order": "none"}, "notes_on_the_results": {"notes": ["Another cut of this face gives 2.97 J/m², as the mean of its two sides."]}, "run_times": {"this_property": ["The learned potential PET-OMat, first guess at the structure, which DFT may not use (8 atoms): 13 s on 4 vCPUs (AMD EPYC).", "The learned potential PET-OMat, screening and relaxations of candidate slabs, 3 runs (at most 112 atoms): from 53 s (1 face) to 4.0 min (15 faces) on 16 vCPUs (AMD EPYC), summing to 5.8 min.", "r²SCAN relaxation in a fixed cell, 6 runs (cell with vacuum): from 76 s (24 atoms, 64 k-points, 7 steps) to 4.4 min (48 atoms, 36 k-points, 10 steps) on 16 vCPUs (Intel Xeon), summing to 14 min.", "r²SCAN single point, 11 runs: from 25 s (8 atoms, 2,016 k-points) to 3.0 min (48 atoms, 64 k-points, cell with vacuum) on 16 vCPUs (Intel Xeon), summing to 15 min.", "Together these used 9.4 vCPU-hours.", "These runs were for 6 cuts of its faces together."]}}